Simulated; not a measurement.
{"series": "Responses to fields and strains: Al0.67Sc0.33N with n La on cation sites, in a cell of 48 formula units, as a film at +2% strain", "what_changes": "the number n", "about": "These values are gathered from the members' own records, and the series may have further members that aren't given here. A pair of members is compared in the methods that have both. The methods disagree on it if two put it in opposite orders, each by more than any stated margin, and it's otherwise too close to tell if one is within that margin. Signs are counted likewise. A percentage is null where the mean size is within the margin. Agreement between methods doesn't show that they're right.", "quantities": [{"quantity": "the wurtzite phase's static permittivity along c", "methods_and_checks": ["DFT, for one domain at 0 K, from structures that the learned potential PET-MAD proposed. Each functional has its own relaxations. Against measurements, the static permittivity of stress-free cells in r²SCAN+rVV10 had errors of −35 to +15% (9 values) in AlN and its alloys."], "members": [{"member": "n = 0 (Al32Sc16N48)", "r²SCAN+rVV10": 14.95, "r²SCAN": 14.81, "PBEsol": 16.49, "LDA": 16.45}, {"member": "n = 4 (Al28Sc16La4N48)", "r²SCAN+rVV10": 16.6, "r²SCAN": 16.6, "PBEsol": 18.05, "LDA": 17.81}, {"member": "n = 8 (Al24Sc16La8N48)", "r²SCAN+rVV10": 17.77, "r²SCAN": 17.91, "PBEsol": 19.12, "LDA": 18.73}], "agreement": {"margin": 0.05, "all methods": {"on_each_member's_sign": {"agree": 3, "disagree": 0}, "on_each_pair's_order": {"agree": 3, "disagree": 0}}, "r²SCAN against r²SCAN+rVV10": {"on_each_member's_sign": {"agree": 3, "disagree": 0}, "on_each_pair's_order": {"agree": 3, "disagree": 0}, "mean_difference": 0.0, "mean_absolute_difference_as_percent_of_the_mean_size": 0.6, "mean_absolute_difference_in_changes_between_members_as_percent_of_their_mean_size": 9.9}, "PBEsol against r²SCAN+rVV10": {"on_each_member's_sign": {"agree": 3, "disagree": 0}, "on_each_pair's_order": {"agree": 3, "disagree": 0}, "mean_difference": 1.45, "mean_absolute_difference_as_percent_of_the_mean_size": 8.8, "mean_absolute_difference_in_changes_between_members_as_percent_of_their_mean_size": 6.7}, "LDA against r²SCAN+rVV10": {"on_each_member's_sign": {"agree": 3, "disagree": 0}, "on_each_pair's_order": {"agree": 3, "disagree": 0}, "mean_difference": 1.22, "mean_absolute_difference_as_percent_of_the_mean_size": 7.4, "mean_absolute_difference_in_changes_between_members_as_percent_of_their_mean_size": 19.1}}}, {"quantity": "the wurtzite phase's e33, in C/m²", "methods_and_checks": ["DFT, for one domain at 0 K, from structures that the learned potential PET-MAD proposed. Each functional has its own relaxations. Against measurements, the constants e of stress-free cells in r²SCAN+rVV10 had errors of −13 to +24% (14 values) in AlN and its alloys."], "members": [{"member": "n = 0 (Al32Sc16N48)", "r²SCAN+rVV10": 3.29, "r²SCAN": 3.17, "PBEsol": 3.61, "LDA": 3.81}, {"member": "n = 4 (Al28Sc16La4N48)", "r²SCAN+rVV10": 2.94, "r²SCAN": 2.86, "PBEsol": 3.15, "LDA": 3.25}, {"member": "n = 8 (Al24Sc16La8N48)", "r²SCAN+rVV10": 2.46, "r²SCAN": 2.38, "PBEsol": 2.68, "LDA": 2.78}], "agreement": {"margin": 0.015, "all methods": {"on_each_member's_sign": {"agree": 3, "disagree": 0}, "on_each_pair's_order": {"agree": 3, "disagree": 0}}, "r²SCAN against r²SCAN+rVV10": {"on_each_member's_sign": {"agree": 3, "disagree": 0}, "on_each_pair's_order": {"agree": 3, "disagree": 0}, "mean_difference": -0.0933, "mean_absolute_difference_as_percent_of_the_mean_size": 3.2, "mean_absolute_difference_in_changes_between_members_as_percent_of_their_mean_size": 4.8}, "PBEsol against r²SCAN+rVV10": {"on_each_member's_sign": {"agree": 3, "disagree": 0}, "on_each_pair's_order": {"agree": 3, "disagree": 0}, "mean_difference": 0.25, "mean_absolute_difference_as_percent_of_the_mean_size": 8.6, "mean_absolute_difference_in_changes_between_members_as_percent_of_their_mean_size": 13.3}, "LDA against r²SCAN+rVV10": {"on_each_member's_sign": {"agree": 3, "disagree": 0}, "on_each_pair's_order": {"agree": 3, "disagree": 0}, "mean_difference": 0.383, "mean_absolute_difference_as_percent_of_the_mean_size": 13.2, "mean_absolute_difference_in_changes_between_members_as_percent_of_their_mean_size": 25.3}}}, {"quantity": "the wurtzite phase's d33 with its plane clamped, in pm/V", "methods_and_checks": ["DFT, for one domain at 0 K, from structures that the learned potential PET-MAD proposed. Each functional has its own relaxations. Against measurements, the constants d of stress-free cells in r²SCAN+rVV10 had errors of −22 to +28% (9 values) in AlN and its alloys."], "members": [{"member": "n = 0 (Al32Sc16N48)", "r²SCAN+rVV10": 20.3, "r²SCAN": 19.09, "PBEsol": 26.54, "LDA": 27.8}, {"member": "n = 4 (Al28Sc16La4N48)", "r²SCAN+rVV10": 16.44, "r²SCAN": 15.95, "PBEsol": 19.77, "LDA": 19.51}, {"member": "n = 8 (Al24Sc16La8N48)", "r²SCAN+rVV10": 13.78, "r²SCAN": 13.24, "PBEsol": 16.81, "LDA": 16.87}], "agreement": {"margin": 0.05, "all methods": {"on_each_member's_sign": {"agree": 3, "disagree": 0}, "on_each_pair's_order": {"agree": 3, "disagree": 0}}, "r²SCAN against r²SCAN+rVV10": {"on_each_member's_sign": {"agree": 3, "disagree": 0}, "on_each_pair's_order": {"agree": 3, "disagree": 0}, "mean_difference": -0.747, "mean_absolute_difference_as_percent_of_the_mean_size": 4.4, "mean_absolute_difference_in_changes_between_members_as_percent_of_their_mean_size": 11.0}, "PBEsol against r²SCAN+rVV10": {"on_each_member's_sign": {"agree": 3, "disagree": 0}, "on_each_pair's_order": {"agree": 3, "disagree": 0}, "mean_difference": 4.2, "mean_absolute_difference_as_percent_of_the_mean_size": 24.9, "mean_absolute_difference_in_changes_between_members_as_percent_of_their_mean_size": 49.2}, "LDA against r²SCAN+rVV10": {"on_each_member's_sign": {"agree": 3, "disagree": 0}, "on_each_pair's_order": {"agree": 3, "disagree": 0}, "mean_difference": 4.55, "mean_absolute_difference_as_percent_of_the_mean_size": 27.0, "mean_absolute_difference_in_changes_between_members_as_percent_of_their_mean_size": 67.9}}}, {"quantity": "the wurtzite phase's thickness coupling kt², in %", "methods_and_checks": ["DFT, for one domain at 0 K, from structures that the learned potential PET-MAD proposed. Each functional has its own relaxations. Against measurements, the coupling of stress-free cells in r²SCAN+rVV10 had errors of −4 to +94% (7 values) in AlN and its alloys."], "members": [{"member": "n = 0 (Al32Sc16N48)", "r²SCAN+rVV10": 33.6, "r²SCAN": 31.6, "PBEsol": 39.6, "LDA": 42.1}, {"member": "n = 4 (Al28Sc16La4N48)", "r²SCAN+rVV10": 24.8, "r²SCAN": 23.7, "PBEsol": 28.0, "LDA": 28.7}, {"member": "n = 8 (Al24Sc16La8N48)", "r²SCAN+rVV10": 17.7, "r²SCAN": 16.6, "PBEsol": 21.0, "LDA": 22.0}], "agreement": {"margin": 0.15, "all methods": {"on_each_member's_sign": {"agree": 3, "disagree": 0}, "on_each_pair's_order": {"agree": 3, "disagree": 0}}, "r²SCAN against r²SCAN+rVV10": {"on_each_member's_sign": {"agree": 3, "disagree": 0}, "on_each_pair's_order": {"agree": 3, "disagree": 0}, "mean_difference": -1.4, "mean_absolute_difference_as_percent_of_the_mean_size": 5.5, "mean_absolute_difference_in_changes_between_members_as_percent_of_their_mean_size": 5.7}, "PBEsol against r²SCAN+rVV10": {"on_each_member's_sign": {"agree": 3, "disagree": 0}, "on_each_pair's_order": {"agree": 3, "disagree": 0}, "mean_difference": 4.17, "mean_absolute_difference_as_percent_of_the_mean_size": 16.4, "mean_absolute_difference_in_changes_between_members_as_percent_of_their_mean_size": 17.6}, "LDA against r²SCAN+rVV10": {"on_each_member's_sign": {"agree": 3, "disagree": 0}, "on_each_pair's_order": {"agree": 3, "disagree": 0}, "mean_difference": 5.57, "mean_absolute_difference_as_percent_of_the_mean_size": 21.9, "mean_absolute_difference_in_changes_between_members_as_percent_of_their_mean_size": 28.9}}}, {"quantity": "the wurtzite phase's C33, in GPa", "methods_and_checks": ["DFT, for one domain at 0 K, from structures that the learned potential PET-MAD proposed. Each functional has its own relaxations. Against measurements, the stiffness of stress-free cells in r²SCAN+rVV10 had errors of −16 to +14% (19 values) in AlN and its alloys."], "members": [{"member": "n = 0 (Al32Sc16N48)", "r²SCAN+rVV10": 162.0, "r²SCAN": 166.0, "PBEsol": 136.0, "LDA": 137.0}, {"member": "n = 4 (Al28Sc16La4N48)", "r²SCAN+rVV10": 179.0, "r²SCAN": 180.0, "PBEsol": 159.0, "LDA": 167.0}, {"member": "n = 8 (Al24Sc16La8N48)", "r²SCAN+rVV10": 178.0, "r²SCAN": 180.0, "PBEsol": 159.0, "LDA": 165.0}], "agreement": {"margin": 1.5, "all methods": {"on_each_member's_sign": {"agree": 3, "disagree": 0}, "on_each_pair's_order": {"agree": 2, "disagree": 0, "too_close_to_tell": 1}}, "r²SCAN against r²SCAN+rVV10": {"on_each_member's_sign": {"agree": 3, "disagree": 0}, "on_each_pair's_order": {"agree": 2, "disagree": 0, "too_close_to_tell": 1}, "mean_difference": 2.33, "mean_absolute_difference_as_percent_of_the_mean_size": 1.3, "mean_absolute_difference_in_changes_between_members_as_percent_of_their_mean_size": 17.6}, "PBEsol against r²SCAN+rVV10": {"on_each_member's_sign": {"agree": 3, "disagree": 0}, "on_each_pair's_order": {"agree": 2, "disagree": 0, "too_close_to_tell": 1}, "mean_difference": -21.7, "mean_absolute_difference_as_percent_of_the_mean_size": 12.5, "mean_absolute_difference_in_changes_between_members_as_percent_of_their_mean_size": 41.2}, "LDA against r²SCAN+rVV10": {"on_each_member's_sign": {"agree": 3, "disagree": 0}, "on_each_pair's_order": {"agree": 2, "disagree": 0, "too_close_to_tell": 1}, "mean_difference": -16.7, "mean_absolute_difference_as_percent_of_the_mean_size": 9.6, "mean_absolute_difference_in_changes_between_members_as_percent_of_their_mean_size": 76.5}}}]}